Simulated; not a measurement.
{"formula": "NaCa2IO6", "space_group": "P2_1/c", "property": "point defect", "of": {"defect": "interstitial O"}, "method": {"name": "r²SCAN supercell at one k-point, searched from several starting structures in PBEsol, relaxed in VASP, given its energies by single points in our DFT code, corrected for its size, and set against HSE06's band edges", "program": "VASP 6.6.1 for the supercells' structures, with our DFT code for their energies, our DFT code for the band edges and the permittivity, and pydefect 0.10.1 for the correction", "known_error": "This sort of defect wasn't checked systematically, but donors' levels deeper than 0.1 eV were 0.4 eV from measured ones on average, and anion vacancies' 0.6 eV, and localised holes were up to 0.8 eV too deep; formation energies were 0.5 eV off for Schottky and Frenkel pairs, nearly all in halides, and a like calculation of neutral oxygen vacancies was 0.8 eV off. All those tests but the oxygen vacancies' had VASP's energies for the supercells, and not our DFT code's. The cells weren't relaxed again in our DFT code, which would usually change the energies only slightly. A capture's relaxation and emission peak are more sensitive to that."}, "notes": ["Charges from +2 to −2 were calculated, in a supercell of 80 atoms whose images lie 11.0 Å apart. There, at one mean-value k-point, away from Γ, VASP relaxed 16 defect structures with PBEsol, and then, with r²SCAN, the best at each charge that the defect held. A relaxation stops, often at its first step in the second functional, once it is predicted to gain under 4 meV more in the first or 8 meV in the second, and that gain is counted. One that runs out of steps may have up to 50 meV left. The size correction (after Kumagai and Oba) uses a static permittivity of 8.8 to 12.4 by axis.", "The remaining notes are on the crystal's structure and ground state.", "The gap in r²SCAN is typically 20 to 30% too narrow, by our tests."], "caution": "Some of these results are doubtful; see the notes after them.", "values": {"host_band_gap_eV": 4.89, "stable_charges": [2, 1, 0, -1, -2], "transition_levels": [{"charges": "+2/+1", "above_valence_band_eV": 0.48, "below_conduction_band_eV": 4.41}, {"charges": "+1/0", "above_valence_band_eV": 1.42, "below_conduction_band_eV": 3.47}, {"charges": "0/-1", "above_valence_band_eV": 3.95, "below_conduction_band_eV": 0.94}, {"charges": "-1/-2", "above_valence_band_eV": 3.97, "below_conduction_band_eV": 0.92, "kind": "hole localised at the defect"}], "formation_energy_with_fermi_level_at_valence_band_top_eV": {"+2": 0.56, "+1": 1.05, "0": 2.47, "-1": 6.42, "-2": 10.39}, "formation_energy_with_fermi_level_in_mid_gap_eV": 2.47, "growth_for_these_energies": {"chemical_potentials_from_elements_at_0_K_eV": {"O": -0.93}, "in_equilibrium_with": ["I₂ gas at 1000 K and 1 bar", "solid Na₅IO₆ from the Materials Project", "solid CaO from the Materials Project"]}, "unpaired_electrons": {"+2": 0, "+1": 1, "0": 0, "-1": 1, "-2": 0}, "capture_of_a_carrier": {"charge_before": 1, "captures": "electron", "zero_phonon_line_eV": 3.47, "relaxation_energy_eV": 1.08, "mean_phonon_energy_meV": 66, "huang_rhys_factor": 16.3, "classical_barrier_to_nonradiative_capture_eV": 1.32, "emission_peak_if_radiative_eV": 2.39, "emission_width_at_300_K_eV": 0.68}}, "structure": {"cell": {"a": 5.517, "b": 5.797, "c": 9.566, "beta": 124.07}, "sites": [["Na", "2a", 0, 0, 0], ["Ca", "4e", 0.2246, 0.0593, 0.7436], ["I", "2d", 0.5, 0, 0.5], ["O", "4e", 0.1769, 0.1749, 0.4543], ["O", "4e", 0.2636, 0.7333, 0.4276], ["O", "4e", 0.3933, 0.0565, 0.2789]], "relaxed_in": "r²SCAN", "starting_structure": "a calculated one from the Materials Project"}, "ground_state": {"method": "r²SCAN", "program": "our DFT code", "energy_above_hull_meV_per_atom": 0, "magnetic_order": "none"}, "notes_on_the_results": {"notes": ["Aligned by the mean electrostatic potential, HSE06's valence-band top lies 0.84 eV below r²SCAN's, and its conduction-band bottom 0.38 eV above r²SCAN's, whose gap is 3.66 eV with the supercell's settings. These values leave out spin–orbit coupling, which hardly changes the ground state's gap. Unless it is said below, a deep level stays put while those edges move, so its depth changes by that edge's shift.", "The formation energies and levels are from single points in our DFT code with r²SCAN, at the same k-point, on the structures that VASP relaxed: the perfect cell's and the defect's at charges of +2, +1, 0, −1 and −2, and also as the trapped hole distorts it. The elements' energies are our DFT code's too, as the chemical potentials are. The structures, the spins, the orbitals that decide which states count and the relaxation that follows a capture are VASP's. So are r²SCAN's own gap and band edges above, and the energy by which the perfect crystal traps a carrier, which therefore compares only roughly with the energies here.", "At the level (−1/−2) the hole is localised on a pair of O that were 2.32 Å apart. Its energy is taken from the orbital that it empties, in the distorted cell with that orbital filled, since r²SCAN would spread it out, and moves with the valence-band top from r²SCAN to HSE06.", "At a charge of −2, it has 1 I at 1.97 Å, 2 Ca at 2.19 to 2.23 Å, 1 Na at 2.25 Å and 2 O at 2.33 Å, and 2 O atoms have moved 0.8 to 1.0 Å away from it. At a charge of 0, it has 1 O at 1.44 Å. At a charge of +1, with one unpaired electron and 71% of the atoms' spin on two O, it has 1 O at 1.38 Å. At a charge of +2, it has 2 O at 1.42 to 1.50 Å. At a charge of −1 the defect has the localised hole. It is shared by two O, which close from 2.32 to 2.10 Å and hold 40% of its orbital each.", "By these energies the crystal can't form from I₂ and O₂ at 1000 K and 1 bar (−1.06 eV for I and −1.10 eV for O), so the growth that needs the least of those gases is taken, whether or not it is the best. From its element at 0 K, whatever else that would form, it costs 0.93 eV less.", "At a charge of +1 the defect can capture an electron from the conduction-band bottom, which frees 3.47 eV. The atoms then move, by 2.1 amu^½ Å in mass-weighted distance, and give 1.08 eV to phonons, so the emission peaks at 2.39 eV. Of that relaxation, 0.41 eV is the correction for the cell's size, mostly for the ions' polarisation beyond it. The motion and its forces are only those within the cell. By the forces that set off that motion, the phonons' mean energy is 66 meV, and so the Huang–Rhys factor is 16. That makes the band 0.63 eV wide at half its height in the cold, and 0.68 eV at 300 K. The two states' parabolas cross 1.3 eV up, which is the classical barrier to capture without light. Any error in HSE06's gap passes into these energies. Stiff modes rule the phonons' mean energy, so the Huang–Rhys factor is a lower bound. The electron is taken from its band's edge, though by this method it first traps itself in this crystal, by 0.91 eV, which would lower the zero-phonon line by as much. In our tests in GaN, this method's emission peaks were 0.15 to 0.9 eV too low.", "By this method a hole also traps itself in the perfect crystal, by 0.91 eV, so no more than the rest of its depth binds it to the defect.", "The level (+2/+1) lies inside r²SCAN's own valence band, and would leave the gap if it moved with that edge to HSE06's. By this method, the last hole at a charge of +2 is bound hardly more deeply, if at all, than one that traps itself in the perfect crystal, which gains 0.91 eV with its self-interaction avoided. So it may belong or pass to the host, and that charge may not be stable. By this method, the last electron at a charge of −1 and −2 is bound hardly more deeply, if at all, than one that traps itself in the perfect crystal, which gains 0.91 eV with its self-interaction avoided. So it may belong or pass to the host, and those charges may not be stable. The charge −1 is stable by only 0.01 eV, which is within this method's error, so it may not be stable at all. Each charge's spin was chosen at a k-point that splits degenerate levels, and in PBEsol unless another came close there, so a higher one may be the true one. Only its likeliest places were calculated, so a lower one may have been missed. Only the nearest neighbours are listed, so longer bonds may be left out. HSE06 often makes so wide a gap too narrow, by a few tenths of an eV or, in the widest, by over 2 eV, so levels may lie further from one edge or both than is given, and one just inside the true gap may be missed. The edges' error also passes into the formation energies of charged states, and of those with a shallow or localised carrier."]}, "run_times": {"this_property": ["Our DFT code, r²SCAN single point (20 atoms, 36 k-points): 14 s on 4 vCPUs (Intel Xeon).", "Our DFT code, HSE06 single point with band energies (20 atoms, 24 k-points, bands at 3 k-points): 67 s on 16 vCPUs (Intel Xeon).", "Our DFT code, r²SCAN single point with band energies (20 atoms, 72 k-points, bands at 4 k-points): 19 s on 4 vCPUs (Intel Xeon).", "Our DFT code, r²SCAN DFPT Γ-point phonons, permittivity and Born charges with their ground state (20 atoms, 36 k-points, further k-points of its own for the field's response): 41 s on 16 vCPUs (AMD EPYC).", "pydefect, finite-size charge corrections, 26 runs: 2 to 5 s each on 4 vCPUs (AMD EPYC), summing to 78 s.", "Our DFT code, r²SCAN single point, 7 runs (1 k-point): from 30 s (81 atoms, charged cell) to 65 s (81 atoms, spin-polarised, charged cell) on 4 vCPUs (Intel Xeon), summing to 5.3 min.", "Our DFT code, r²SCAN single point with band energies (20 atoms, 72 k-points, bands at 14 k-points): 13 s on 4 vCPUs (Intel Xeon).", "Its runs, timed or not, include those on the perfect crystal, and any on an element, but not those behind its hull of competing phases."]}}